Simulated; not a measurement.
{"series": "Core levels after adsorption of HNMe2 on metals with adsorbed O", "what_changes": "the metal, with its usual cover of O", "about": "These values are gathered from the members' own records, and the series may have further members that aren't given here. A pair of members is compared in the methods that have both. The methods disagree on it if two put it in opposite orders, each by more than any stated margin, and it's otherwise too close to tell if one is within that margin. Signs are counted likewise. A percentage is null where the mean size is within the margin. Agreement between methods doesn't show that they're right.", "quantities": [{"quantity": "N 1s binding energy from the Fermi level, in eV", "methods_and_checks": ["Plane-wave PAW DFT in VASP 6.6.1, as the difference of total energies with and without a core hole, corrected on a surface for the hole's periodic images. Each functional takes the same structure, which r²SCAN+rVV10 in our DFT code relaxed, mostly from a learned potential's proposal. Each element's binding energies are tied to one measured line, so the functionals' agreement on their size shows little, and it's their changes between members that test them. The runs have a frozen core, and on our test molecules r²SCAN's 2p shifts of Al, Si, P and S were on average 6 to 7% larger than all-electron PySCF's, by up to 0.6 eV, and some metals' were off by as large a share or more. A small shift whose initial- and final-state parts nearly cancel can be off by a larger one. A member with unlike atoms of an element gives the sort that its note names. Unless the quantity names an element, that atom can be of another element from one member to the next, as the one that binds comes first. Outside metals each face has its own zero, its vacuum level, so a change of binding energy between faces includes that of their potentials, and spectra wouldn't show it as it stands. Members can differ in their site and coverage, and their own records have the known errors."], "members": [{"member": "Mo(110), with half a layer of O in threefold hollows (2×1)", "note": "1s of N in HNMe2, bonded to H and 2 C, and to Mo of the surface; its sort is unchecked against measurements", "r²SCAN": 399.94, "RPBE": 399.98, "PBEsol": 400.0}, {"member": "Ru(0001), with a quarter layer of O in hcp hollows (2×2)", "note": "1s of N in HNMe2, bonded to H and 2 C, and to Ru of the surface; its sort is unchecked against measurements", "r²SCAN": 399.75, "RPBE": 399.79, "PBEsol": 399.8}, {"member": "Ir(111), with a quarter layer of O in fcc hollows (2×2)", "note": "1s of N in HNMe2, bonded to H and 2 C, and to Ir of the surface; its sort is unchecked against measurements", "r²SCAN": 399.81, "RPBE": 399.9, "PBEsol": 399.93}], "agreement": {"margin": 0.1, "all methods": {"on_each_member's_sign": {"agree": 3, "disagree": 0}, "on_each_pair's_order": {"agree": 1, "disagree": 0, "too_close_to_tell": 2}}, "RPBE against r²SCAN": {"on_each_member's_sign": {"agree": 3, "disagree": 0}, "on_each_pair's_order": {"agree": 1, "disagree": 0, "too_close_to_tell": 2}, "mean_difference": 0.0567, "mean_absolute_difference_as_percent_of_the_mean_size": 0.0, "mean_absolute_difference_in_changes_between_members_as_percent_of_their_mean_size": 26.3}, "PBEsol against r²SCAN": {"on_each_member's_sign": {"agree": 3, "disagree": 0}, "on_each_pair's_order": {"agree": 1, "disagree": 0, "too_close_to_tell": 2}, "mean_difference": 0.0767, "mean_absolute_difference_as_percent_of_the_mean_size": 0.0, "mean_absolute_difference_in_changes_between_members_as_percent_of_their_mean_size": 36.8}}}, {"quantity": "shift from free HNMe2's N bonded to H and 2 C, in eV", "methods_and_checks": ["Plane-wave PAW DFT in VASP 6.6.1, as the difference of total energies with and without a core hole, corrected on a surface for the hole's periodic images. Each functional takes the same structure, which r²SCAN+rVV10 in our DFT code relaxed, mostly from a learned potential's proposal. Each element's binding energies are tied to one measured line, so the functionals' agreement on their size shows little, and it's their changes between members that test them. The runs have a frozen core, and on our test molecules r²SCAN's 2p shifts of Al, Si, P and S were on average 6 to 7% larger than all-electron PySCF's, by up to 0.6 eV, and some metals' were off by as large a share or more. A small shift whose initial- and final-state parts nearly cancel can be off by a larger one. A member with unlike atoms of an element gives the sort that its note names. Unless the quantity names an element, that atom can be of another element from one member to the next, as the one that binds comes first. Outside metals each face has its own zero, its vacuum level, so a change of binding energy between faces includes that of their potentials, and spectra wouldn't show it as it stands. Members can differ in their site and coverage, and their own records have the known errors."], "members": [{"member": "Mo(110), with half a layer of O in threefold hollows (2×1)", "note": "1s of N in HNMe2, bonded to H and 2 C, and to Mo of the surface; counted from free HNMe2's N bonded to H and 2 C; its sort is unchecked against measurements", "r²SCAN": 0.17, "RPBE": 0.04, "PBEsol": 0.19}, {"member": "Ru(0001), with a quarter layer of O in hcp hollows (2×2)", "note": "1s of N in HNMe2, bonded to H and 2 C, and to Ru of the surface; counted from free HNMe2's N bonded to H and 2 C; its sort is unchecked against measurements", "r²SCAN": 0.1, "RPBE": -0.03, "PBEsol": 0.14}, {"member": "Ir(111), with a quarter layer of O in fcc hollows (2×2)", "note": "1s of N in HNMe2, bonded to H and 2 C, and to Ir of the surface; counted from free HNMe2's N bonded to H and 2 C; its sort is unchecked against measurements", "r²SCAN": 0.66, "RPBE": 0.53, "PBEsol": 0.7}], "agreement": {"margin": 0.1, "all methods": {"on_each_member's_sign": {"agree": 1, "disagree": 0, "too_close_to_tell": 2}, "on_each_pair's_order": {"agree": 2, "disagree": 0, "too_close_to_tell": 1}}, "RPBE against r²SCAN": {"on_each_member's_sign": {"agree": 1, "disagree": 0, "too_close_to_tell": 2}, "on_each_pair's_order": {"agree": 2, "disagree": 0, "too_close_to_tell": 1}, "mean_difference": -0.13, "mean_absolute_difference_as_percent_of_the_mean_size": 41.9, "mean_absolute_difference_in_changes_between_members_as_percent_of_their_mean_size": 0.0}, "PBEsol against r²SCAN": {"on_each_member's_sign": {"agree": 2, "disagree": 0, "too_close_to_tell": 1}, "on_each_pair's_order": {"agree": 2, "disagree": 0, "too_close_to_tell": 1}, "mean_difference": 0.0333, "mean_absolute_difference_as_percent_of_the_mean_size": 10.8, "mean_absolute_difference_in_changes_between_members_as_percent_of_their_mean_size": 3.6}}}, {"quantity": "C 1s binding energy from the Fermi level, in eV", "methods_and_checks": ["Plane-wave PAW DFT in VASP 6.6.1, as the difference of total energies with and without a core hole, corrected on a surface for the hole's periodic images. Each functional takes the same structure, which r²SCAN+rVV10 in our DFT code relaxed, mostly from a learned potential's proposal. Each element's binding energies are tied to one measured line, so the functionals' agreement on their size shows little, and it's their changes between members that test them. The runs have a frozen core, and on our test molecules r²SCAN's 2p shifts of Al, Si, P and S were on average 6 to 7% larger than all-electron PySCF's, by up to 0.6 eV, and some metals' were off by as large a share or more. A small shift whose initial- and final-state parts nearly cancel can be off by a larger one. A member with unlike atoms of an element gives the sort that its note names. Unless the quantity names an element, that atom can be of another element from one member to the next, as the one that binds comes first. Outside metals each face has its own zero, its vacuum level, so a change of binding energy between faces includes that of their potentials, and spectra wouldn't show it as it stands. Members can differ in their site and coverage, and their own records have the known errors."], "members": [{"member": "Mo(110), with half a layer of O in threefold hollows (2×1)", "note": "1s of C in HNMe2, bonded to 3 H and N; its sort is unchecked against measurements", "r²SCAN": 285.74, "RPBE": 285.75, "PBEsol": 285.65}, {"member": "Ru(0001), with a quarter layer of O in hcp hollows (2×2)", "note": "1s of C in HNMe2, bonded to 3 H and N; its sort is unchecked against measurements", "r²SCAN": 285.45, "RPBE": 285.47, "PBEsol": 285.35}, {"member": "Ir(111), with a quarter layer of O in fcc hollows (2×2)", "note": "1s of C in HNMe2, bonded to 3 H and N; its sort is unchecked against measurements", "r²SCAN": 285.21, "RPBE": 285.29, "PBEsol": 285.2}], "agreement": {"margin": 0.1, "all methods": {"on_each_member's_sign": {"agree": 3, "disagree": 0}, "on_each_pair's_order": {"agree": 3, "disagree": 0}}, "RPBE against r²SCAN": {"on_each_member's_sign": {"agree": 3, "disagree": 0}, "on_each_pair's_order": {"agree": 3, "disagree": 0}, "mean_difference": 0.0367, "mean_absolute_difference_as_percent_of_the_mean_size": 0.0, "mean_absolute_difference_in_changes_between_members_as_percent_of_their_mean_size": 13.2}, "PBEsol against r²SCAN": {"on_each_member's_sign": {"agree": 3, "disagree": 0}, "on_each_pair's_order": {"agree": 3, "disagree": 0}, "mean_difference": -0.0667, "mean_absolute_difference_as_percent_of_the_mean_size": 0.0, "mean_absolute_difference_in_changes_between_members_as_percent_of_their_mean_size": 17.0}}}, {"quantity": "shift from free HNMe2's C bonded to 3 H and N, in eV", "methods_and_checks": ["Plane-wave PAW DFT in VASP 6.6.1, as the difference of total energies with and without a core hole, corrected on a surface for the hole's periodic images. Each functional takes the same structure, which r²SCAN+rVV10 in our DFT code relaxed, mostly from a learned potential's proposal. Each element's binding energies are tied to one measured line, so the functionals' agreement on their size shows little, and it's their changes between members that test them. The runs have a frozen core, and on our test molecules r²SCAN's 2p shifts of Al, Si, P and S were on average 6 to 7% larger than all-electron PySCF's, by up to 0.6 eV, and some metals' were off by as large a share or more. A small shift whose initial- and final-state parts nearly cancel can be off by a larger one. A member with unlike atoms of an element gives the sort that its note names. Unless the quantity names an element, that atom can be of another element from one member to the next, as the one that binds comes first. Outside metals each face has its own zero, its vacuum level, so a change of binding energy between faces includes that of their potentials, and spectra wouldn't show it as it stands. Members can differ in their site and coverage, and their own records have the known errors."], "members": [{"member": "Mo(110), with half a layer of O in threefold hollows (2×1)", "note": "1s of C in HNMe2, bonded to 3 H and N; counted from free HNMe2's C bonded to 3 H and N; its sort is unchecked against measurements", "r²SCAN": -0.57, "RPBE": -0.7, "PBEsol": -0.6}, {"member": "Ru(0001), with a quarter layer of O in hcp hollows (2×2)", "note": "1s of C in HNMe2, bonded to 3 H and N; counted from free HNMe2's C bonded to 3 H and N; its sort is unchecked against measurements", "r²SCAN": -0.74, "RPBE": -0.86, "PBEsol": -0.75}, {"member": "Ir(111), with a quarter layer of O in fcc hollows (2×2)", "note": "1s of C in HNMe2, bonded to 3 H and N; counted from free HNMe2's C bonded to 3 H and N; its sort is unchecked against measurements", "r²SCAN": -0.48, "RPBE": -0.6, "PBEsol": -0.48}], "agreement": {"margin": 0.1, "all methods": {"on_each_member's_sign": {"agree": 3, "disagree": 0}, "on_each_pair's_order": {"agree": 2, "disagree": 0, "too_close_to_tell": 1}}, "RPBE against r²SCAN": {"on_each_member's_sign": {"agree": 3, "disagree": 0}, "on_each_pair's_order": {"agree": 2, "disagree": 0, "too_close_to_tell": 1}, "mean_difference": -0.123, "mean_absolute_difference_as_percent_of_the_mean_size": 20.7, "mean_absolute_difference_in_changes_between_members_as_percent_of_their_mean_size": 3.8}, "PBEsol against r²SCAN": {"on_each_member's_sign": {"agree": 3, "disagree": 0}, "on_each_pair's_order": {"agree": 2, "disagree": 0, "too_close_to_tell": 1}, "mean_difference": -0.0133, "mean_absolute_difference_as_percent_of_the_mean_size": 2.2, "mean_absolute_difference_in_changes_between_members_as_percent_of_their_mean_size": 11.5}}}, {"quantity": "shift from the substrate's own line, of a surface atom that the species has changed, in eV", "methods_and_checks": ["Plane-wave PAW DFT in VASP 6.6.1, as the difference of total energies with and without a core hole, corrected on a surface for the hole's periodic images. Each functional takes the same structure, which r²SCAN+rVV10 in our DFT code relaxed, mostly from a learned potential's proposal. Each element's binding energies are tied to one measured line, so the functionals' agreement on their size shows little, and it's their changes between members that test them. The runs have a frozen core, and on our test molecules r²SCAN's 2p shifts of Al, Si, P and S were on average 6 to 7% larger than all-electron PySCF's, by up to 0.6 eV, and some metals' were off by as large a share or more. A small shift whose initial- and final-state parts nearly cancel can be off by a larger one. A member with unlike atoms of an element gives the sort that its note names. Unless the quantity names an element, that atom can be of another element from one member to the next, as the one that binds comes first. Outside metals each face has its own zero, its vacuum level, so a change of binding energy between faces includes that of their potentials, and spectra wouldn't show it as it stands. Members can differ in their site and coverage, and their own records have the known errors."], "members": [{"member": "Mo(110), with half a layer of O in threefold hollows (2×1)", "note": "3d5/2 of surface Mo bonded to O and 10 Mo, and to N of the species; its sort is unchecked against measurements", "r²SCAN": 0.27, "RPBE": 0.22, "PBEsol": 0.23}, {"member": "Ru(0001), with a quarter layer of O in hcp hollows (2×2)", "note": "3d5/2 of surface Ru bonded to 9 Ru, and to N of the species; its sort is unchecked against measurements", "r²SCAN": -0.33, "RPBE": -0.31, "PBEsol": -0.28}, {"member": "Ir(111), with a quarter layer of O in fcc hollows (2×2)", "note": "4f7/2 of surface Ir bonded to 9 Ir, and to N of the species; its sort is unchecked against measurements", "r²SCAN": -0.33, "RPBE": -0.33, "PBEsol": -0.32}], "agreement": {"margin": 0.1, "all methods": {"on_each_member's_sign": {"agree": 3, "disagree": 0}, "on_each_pair's_order": {"agree": 2, "disagree": 0, "too_close_to_tell": 1}}, "RPBE against r²SCAN": {"on_each_member's_sign": {"agree": 3, "disagree": 0}, "on_each_pair's_order": {"agree": 2, "disagree": 0, "too_close_to_tell": 1}, "mean_difference": -0.01, "mean_absolute_difference_as_percent_of_the_mean_size": 7.5, "mean_absolute_difference_in_changes_between_members_as_percent_of_their_mean_size": 11.7}, "PBEsol against r²SCAN": {"on_each_member's_sign": {"agree": 3, "disagree": 0}, "on_each_pair's_order": {"agree": 2, "disagree": 0, "too_close_to_tell": 1}, "mean_difference": 0.00667, "mean_absolute_difference_as_percent_of_the_mean_size": 10.8, "mean_absolute_difference_in_changes_between_members_as_percent_of_their_mean_size": 15.0}}}]}